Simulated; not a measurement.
{"formula": "AgSbO3", "space_group": "R-3", "property": "orbital make-up of the electronic states", "method": {"name": "r²SCAN, with Löwdin's projections of the states", "program": "our DFT code", "known_error": "In our tests on 61 crystals, our DFT code and VASP agreed within 0.05 eV on a centre and 1 point on a share nine times in ten, but another choice of orbitals often changes a share by 10 to 60% of itself, and typically moves a centre by 0.1 eV, or by 0.3 for an early metal's d and 0.7 for a metal's p."}, "notes": ["Our DFT code projects the states on free atoms' orbitals, made orthogonal by Löwdin's method, and our own script averages over energy, so counts and shares are approximate.", "A shell's centre is the mean energy of the middle 80% of its filled states, over all its element's atoms, and its marks are the means around their 10% and 90% points. Its count includes its share of the bonds, so a formally empty shell has one too.", "What a shell has below the lowest energy that is counted, as in the 2s bands of N, O and F, is left out, so its count can be short.", "Energies are from the valence-band top, and states are counted down to −12 eV, or −17 for Sb 5s. A shell may have gaps between its marks, so its centre is a mean and needn't be a level. Weight in a distant band can pull a mark far out, and the centre too.", "The shares of the highest filled and the lowest empty state are means over any states that are degenerate with them. Those within 0.3 eV can differ, since a flatter band nearby can outweigh that state.", "These states are calculated without spin–orbit coupling, which would split Sb 5p.", "The remaining notes are on the crystal's structure and ground state.", "A real form can lie above another if it is made at high pressure or temperature. DFT can also misrank two forms, as r²SCAN puts rutile above anatase, and hcp Co above bcc.", "r²SCAN puts Cu's and Ag's filled d levels too high, so such a compound's gap is typically 0.8 to 1.5 eV too narrow, and can close."], "caution": "Some of these results are doubtful; see the notes after them.", "values": {"filled_shells": {"Ag 4d": {"electrons_per_atom": 9.9, "centre_eV": -1.34, "lower_mark_eV": -3.1, "upper_mark_eV": -0.4}, "Sb 5s": {"electrons_per_atom": 0.7, "centre_eV": -8.9, "lower_mark_eV": -10.1, "upper_mark_eV": -6.9}, "Sb 5p": {"electrons_per_atom": 1.1, "centre_eV": -5.51, "lower_mark_eV": -6.5, "upper_mark_eV": -3.3}, "O 2p": {"electrons_per_atom": 5.0, "centre_eV": -3.57, "lower_mark_eV": -6.7, "upper_mark_eV": -1.2}}, "shares_within_0.3_eV_of_the_valence_band_top_percent": {"Ag 4d": 63, "O 2p": 34, "the rest": 3}, "shares_within_0.3_eV_of_the_conduction_band_bottom_percent": {"Sb 5s": 20, "O 2p": 12, "Ag 4d": 1, "the rest": 66}, "shares_of_the_highest_filled_state_percent": {"Ag 4d": 62, "O 2p": 36, "the rest": 2}, "shares_of_the_lowest_empty_state_percent": {"Sb 5s": 21, "O 2p": 8, "Ag 4d": 1, "the rest": 71}}, "structure": {"cell": {"a": 5.341, "c": 16.773}, "sites": [["Ag", "6c", 0, 0, 0.1392], ["Sb", "6c", 0, 0, 0.3371], ["O", "18f", 0.0068, 0.3883, 0.9333]], "relaxed_in": "r²SCAN", "starting_structure": "a calculated one from the Materials Project"}, "ground_state": {"method": "r²SCAN", "program": "our DFT code", "energy_above_hull_meV_per_atom": 19, "magnetic_order": "none"}, "notes_on_the_results": {"notes": ["The rest of the states lies in shells that aren't named, such as most elements' outer s, or in no orbital, as between the atoms. At the conduction-band bottom it is so large that the named shells are a poor description. Most metals' empty p shells aren't projected on, so their neighbours' counts and shares take in part of that weight.", "The remaining notes are on the crystal's structure and ground state.", "The crystal lies 19 meV per atom above another structure of this formula, a measured one (COD 4336321) in space group Fd-3m."]}, "run_times": {"this_property": ["Our DFT code, r²SCAN single point with density of states (10 atoms, 7×7×7 k-mesh, 13×13×13 k-mesh for the density of states): 16 s on 16 vCPUs (AMD EPYC)."]}}